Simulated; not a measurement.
{"material": "amorphous Al₇₅La₁₈Hf₇ oxide", "family": "amorphous high-κ oxides", "design": {"base": "Al", "second": "Hf", "second_percent": 7, "third": "La", "third_percent": 18, "fourth": null, "fourth_percent": 0, "nitrogen": 0}, "nominal_atomic_percent": {"Al": 29.59, "Hf": 2.76, "La": 7.1, "O": 60.55}, "method": "One cell of this glass, which learned potentials quenched from the melt and DFT then relaxed. One cell's values scatter about the glass's. Springs kept the hot anions from pairing. So fast a quench leaves more disorder than a real glass has, and the composition may really crystallise or unmix. VASP then calculated the cells in r²SCAN+rVV10 at one k-point, without spin. A cell counts as relaxed if no force is over 0.15 eV/Å. A learned potential proposes how the ions follow a strain or a field, and directions in which it slides are pinned. That can leave one cell's modulus a fifth too high. The moduli are Voigt's averages, an upper bound. Neighbours are counted within 1.32 times the cation's usual distance to its three nearest anions, and their means are over the cations. The mean bond length averages each kind of bond's median. The formation energy is from the elements' crystals and molecules, whose runs had their own cutoff and k-meshes, with no correction. The electrons' responses are plain r²SCAN's. The spectrum is of independent electrons on a finer mesh, with the empty bands raised by HSE06's shift. Tauc's line is fitted where α is 30,000 to 200,000 per cm, and no gap is given where it ends well below the cells' lowest transitions. The index is at 633 nm, from ε∞ in a finite field, with that spectrum's dispersion.", "check_against_measurements": {"summary": "Against measurements on dense films and bulk glasses of oxides and oxynitrides, this method's mean error, and its root-mean-square error in a change, were: density 1% low and 5% (45 cases); Young's modulus 18% low and 21% (29 cases); index 1% high and 3% (34 cases); dielectric constant κ 3% low and 37% (76 cases); Tauc gap 13% low and 23% (31 cases, and 1 with no value). Over amorphous materials of all sorts, they were 1% high and 2% for 50 bond lengths, and 1% high and 13% for 53 coordination numbers. No formation energy or thermal conductivity was compared.", "properties": {"density": {"bar": "met", "least_change_taken_as_resolved": "12%"}, "Young's modulus": {"bar": "missed, with an error in a change of 21% (23% among films), against a bar of 11% and 64% for predicting no change", "least_change_taken_as_resolved": "26%"}, "refractive index": {"bar": "missed, with an error in a change of 4.1% among films, against a bar of 3.5% and 19% for predicting no change", "least_change_taken_as_resolved": "7%"}, "dielectric constant κ": {"bar": "missed, with an error in a change of 37% (45% among films), against a bar of 15% and 90% for predicting no change", "least_change_taken_as_resolved": "57%"}, "Tauc gap": {"bar": "missed, with an error in a change of 23%, against a bar of 9% and 39% for predicting no change", "least_change_taken_as_resolved": "26%"}, "mean bond length": {"bar": "missed, with an error in a change of 2.7% among films, against a bar of 2% and 22% for predicting no change", "least_change_taken_as_resolved": "4%"}, "mean coordination number": {"bar": "missed, with an error in a change of 13% (15% among films), against a bar of 10% and 69% for predicting no change", "least_change_taken_as_resolved": "17%"}}}, "atoms_in_the_cell": {"Al": 29, "Hf": 3, "La": 7, "O": 60}, "density_g_per_cm3": 4.719, "youngs_modulus_gpa": 151.903, "mean_coordination": 5.359, "mean_bond_length_angstrom": 2.028, "formation_energy_ev_per_atom": -3.395, "bulk_modulus_gpa": 108.258, "shear_modulus_gpa": 59.987, "failures": [], "structure_from_the_learned_potential": {"cubic_cell_side_angstrom": 10.479, "positions_angstrom": {"Al": [[8.314, 3.847, 9.809], [4.516, 7.066, 3.971], [1.637, 8.307, 0.426], [0.746, 5.705, 10.187], [4.515, 8.515, 9.753], [2.058, 7.966, 8.038], [8.827, 0.999, 9.975], [4.812, 6.703, 7.16], [5.43, 3.801, 8.155], [3.531, 9.708, 2.264], [8.799, 5.26, 1.752], [3.76, 2.404, 3.423], [5.804, 4.701, 2.752], [2.917, 8.98, 5.789], [4.531, 2.684, 0.616], [0.292, 3.196, 8.135], [7.71, 5.175, 7.437], [9.082, 9.421, 6.408], [7.704, 7.294, 5.795], [2.749, 2.979, 9.384], [4.027, 0.701, 7.622], [9.405, 4.737, 4.364], [6.286, 6.459, 0.681], [6.132, 10.463, 1.048], [8.166, 7.861, 2.88], [6.234, 0.829, 9.044], [3.185, 6.167, 1.607], [0.005, 10.07, 1.851], [6.094, 3.236, 5.191]], "Hf": [[0.047, 6.16, 6.8], [0.855, 0.237, 8.564], [8.501, 2.062, 6.557]], "La": [[5.948, 9.954, 4.779], [1.037, 1.125, 4.914], [8.59, 8.142, 9.639], [0.85, 3.008, 1.423], [0.742, 7.556, 3.754], [2.779, 4.746, 5.342], [8.23, 1.894, 3.091]], "O": [[4.621, 9.573, 0.812], [6.947, 3.759, 3.735], [9.939, 10.176, 0.181], [4.403, 2.872, 4.985], [5.114, 5.443, 4.244], [0.239, 7.298, 0.584], [7.868, 1.303, 8.412], [4.695, 3.365, 2.215], [8.412, 2.45, 0.443], [1.784, 7.27, 6.32], [1.884, 9.463, 4.456], [6.533, 6.506, 6.925], [9.38, 3.068, 5.07], [9.049, 3.703, 8.11], [4.332, 3.726, 9.644], [4.006, 10.438, 6.034], [9.232, 0.38, 5.441], [4.925, 10.073, 8.728], [3.797, 7.685, 8.266], [6.862, 4.574, 9.065], [5.27, 1.964, 7.937], [1.308, 3.987, 9.436], [0.016, 1.838, 9.525], [3.848, 0.768, 2.977], [8.577, 5.553, 5.787], [1.863, 9.174, 9.451], [4.94, 6.012, 1.721], [5.741, 1.534, 0.213], [9.578, 7.872, 5.706], [9.749, 9.603, 8.029], [9.526, 4.989, 0.129], [3.176, 7.491, 0.445], [0.983, 4.349, 6.943], [9.046, 6.315, 3.141], [6.938, 1.629, 5.265], [0.042, 1.121, 2.678], [2.105, 2.974, 3.641], [8.914, 6.403, 8.107], [4.475, 8.657, 3.288], [2.588, 1.606, 8.247], [7.337, 10.227, 10.211], [6.846, 0.067, 2.608], [1.734, 9.432, 1.788], [4.348, 4.974, 7.254], [1.024, 6.648, 8.666], [0.496, 5.496, 4.764], [7.598, 7.502, 1.278], [5.948, 7.443, 9.783], [2.88, 6.498, 3.337], [0.144, 1.708, 7.089], [1.836, 5.2, 1.09], [1.905, 9.633, 7.13], [7.011, 7.761, 4.192], [7.094, 4.953, 1.361], [4.259, 7.651, 5.673], [7.4, 8.981, 6.516], [9.491, 9.009, 2.807], [9.54, 3.963, 2.684], [2.841, 2.175, 0.491], [6.79, 3.726, 6.732]]}}, "structure_relaxed_by_dft": {"cubic_cell_side_angstrom": 10.458, "positions_angstrom": {"Al": [[8.23, 3.861, 9.975], [4.559, 7.095, 3.969], [1.677, 8.274, 0.437], [0.768, 5.683, 10.182], [4.556, 8.496, 9.763], [2.075, 7.971, 8.047], [8.812, 0.983, 9.942], [4.812, 6.722, 7.148], [5.372, 3.821, 8.147], [3.516, 9.709, 2.261], [8.753, 5.366, 1.735], [3.753, 2.397, 3.47], [5.824, 4.651, 2.691], [2.878, 8.967, 5.772], [4.504, 2.675, 0.631], [0.223, 3.22, 8.156], [7.726, 5.199, 7.477], [9.043, 9.404, 6.386], [7.677, 7.267, 5.74], [2.721, 2.975, 9.371], [4.002, 0.7, 7.609], [9.378, 4.749, 4.36], [6.337, 6.048, 0.31], [6.113, 0.029, 1.052], [8.09, 7.758, 2.81], [6.212, 0.833, 9.017], [3.275, 6.129, 1.548], [10.446, 10.044, 1.825], [6.083, 3.314, 5.228]], "Hf": [[0.057, 6.191, 6.788], [0.84, 0.238, 8.575], [8.472, 2.079, 6.553]], "La": [[5.929, 9.973, 4.762], [0.998, 1.145, 4.915], [8.596, 8.129, 9.657], [0.816, 3.028, 1.424], [0.733, 7.534, 3.678], [2.763, 4.782, 5.309], [8.189, 1.98, 3.059]], "O": [[4.605, 9.606, 0.809], [6.982, 3.867, 3.806], [9.967, 10.158, 0.131], [4.393, 2.924, 5.018], [5.086, 5.443, 4.138], [0.298, 7.252, 0.655], [7.843, 1.275, 8.386], [4.737, 3.27, 2.255], [8.416, 2.378, 0.488], [1.805, 7.279, 6.322], [1.819, 9.442, 4.45], [6.53, 6.498, 6.911], [9.362, 3.075, 5.056], [8.934, 3.724, 8.2], [4.31, 3.731, 9.641], [3.97, 10.435, 6.008], [9.172, 0.396, 5.433], [4.922, 10.056, 8.706], [3.817, 7.682, 8.272], [6.787, 4.756, 9.201], [5.24, 1.982, 7.935], [1.295, 3.994, 9.412], [0.005, 1.859, 9.509], [3.824, 0.764, 3.022], [8.574, 5.541, 5.822], [1.866, 9.167, 9.454], [5.007, 5.794, 1.48], [5.737, 1.559, 0.193], [9.548, 7.866, 5.664], [9.712, 9.582, 8.004], [9.552, 4.964, 0.154], [3.237, 7.497, 0.438], [0.91, 4.357, 6.941], [9.002, 6.288, 3.248], [6.897, 1.692, 5.269], [10.457, 1.105, 2.672], [2.095, 2.972, 3.669], [8.912, 6.432, 8.123], [4.48, 8.672, 3.273], [2.569, 1.607, 8.233], [7.329, 10.198, 10.219], [6.832, 0.104, 2.608], [1.725, 9.414, 1.79], [4.322, 4.999, 7.248], [1.026, 6.663, 8.674], [0.509, 5.516, 4.758], [7.747, 7.0, 1.212], [6.021, 7.468, 9.789], [2.933, 6.529, 3.258], [0.101, 1.729, 7.091], [1.906, 5.169, 1.066], [1.896, 9.633, 7.134], [6.924, 7.704, 4.125], [7.16, 4.623, 1.269], [4.255, 7.647, 5.661], [7.36, 8.955, 6.439], [9.391, 8.926, 2.654], [9.541, 4.024, 2.667], [2.825, 2.163, 0.495], [6.751, 3.765, 6.815]]}}, "run_times": ["melt and quench on the learned potential PET-MAD-S 1.6 (with VASP's single points, to correct its pressure), 6 runs (96 to 99 atoms): 6,778 to 10,557 s each on 4 vCPUs (AMD EPYC).", "r²SCAN+rVV10 relaxation in VASP, 6 runs (96 to 99 atoms): 262 to 1,161 s each on 16 vCPUs (AMD EPYC, Intel Xeon).", "r²SCAN response to a field in VASP, 4 runs (96 to 99 atoms): 1,469 to 3,063 s each on 16 vCPUs (AMD EPYC).", "r²SCAN+rVV10 force constants in VASP, 4 runs (96 to 99 atoms): 520 to 997 s each on 16 vCPUs (AMD EPYC, Intel Xeon).", "r²SCAN+rVV10 elastic constants in VASP, 6 runs (96 to 99 atoms): 755 to 1,351 s each on 16 vCPUs (AMD EPYC).", "HSE06 levels in VASP, 4 runs (96 to 99 atoms): 114 to 240 s each on 16 vCPUs (AMD EPYC, Intel Xeon).", "r²SCAN optical spectrum in VASP, 4 runs (96 to 99 atoms): 716 to 1,004 s each on 16 vCPUs (AMD EPYC)."]}